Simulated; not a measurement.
{"formula": "Rb3CePr2S6", "space_group": "C2/m", "property": "relaxed structure and formation energy", "method": {"name": "r²SCAN+rVV10", "program": "our DFT code", "known_error": "On compounds with a large volume per atom in our tests, it missed measured formation enthalpies by 0.06 eV per atom and volumes by 1.7% on average. Its competing phases and elements may have used any of our builds. Put on one zero, their energies agreed within 0.13 meV per atom in nine of ten, but about one magnetic run in fifty ended in another state."}, "notes": ["A learned potential took the relaxation's first steps, and DFT finished it. No distortion of lower symmetry was looked for, except any that an order of spins or orbitals brings, so the crystal may be unstable against one.", "The hull is built from a list of measured and predicted phases of these elements, in the same method. Most of those were relaxed by a learned potential and then loosely by DFT, which in a few left the potential's cell as it was.", "A label such as Rb1 counts that element's sites, in the structure's order.", "The formation energy is relative to bcc Rb, fcc Ce, double hcp Pr and orthorhombic S₈.", "Our list of phases has no other structure of this formula, so none was compared.", "Pr is calculated as trivalent, with its 4f electrons held in the core, so their moment and levels are left out. Its PAW file is pslibrary's, regenerated with an added f projector that was set by agreement with VASP.", "Holding 4f in the core leaves false steps in formation energy from one lanthanide to the next. The energy above the hull mostly cancels these steps. r²SCAN leaves the 4f electron of trivalent Ce at the Fermi level, which can make an insulator a metal. A partly filled 4f shell has several states in r²SCAN, and a calculation can end in one that is up to 0.1 eV per atom above the lowest. A frozen 4f shell overstates the lanthanides' contraction. In our r²SCAN tests against measured cells, insulators' volumes were typically 2% too large with Pr or Nd and 1 to 2% too small with Dy to Tm, against 0.5% too large with Y, La or Lu.", "Beside the open 4f shell of trivalent Ce, Eu or Yb, the gap in r²SCAN+rVV10 usually opens at the 4f levels, and was 4 to 8 times too narrow in our tests on five oxides.", "r²SCAN+rVV10 can choose the wrong magnetic order, or give one to a crystal that really has none.", "The moment on Ce is the spin alone, without the orbital moment, which opposes the spin and is usually larger."], "caution": "Some of these results are doubtful; see the notes after them.", "structure": {"cell": {"a": 7.332, "b": 12.699, "c": 8.004, "beta": 107.78}, "sites": [["Rb", "2a", 0, 0, 0], ["Rb", "4g", 0, 0.3331, 0], ["Ce", "2d", 0, 0.5, 0.5], ["Pr", "4h", 0, 0.1666, 0.5], ["S", "4i", 0.2346, 0, 0.7011], ["S", "8j", 0.2332, 0.3338, 0.7008]], "relaxed_in": "r²SCAN+rVV10", "before_relaxation": {"source": "a calculated one from the Alexandria database", "space_group": "C2/m", "cell": {"a": 7.374, "b": 12.772, "c": 8.087, "beta": 107.7}, "sites": [["Rb", "2a", 0, 0, 0], ["Rb", "4g", 0, 0.3329, 0], ["Ce", "2d", 0, 0.5, 0.5], ["Pr", "4h", 0, 0.1666, 0.5], ["S", "4i", 0.2346, 0, 0.6976], ["S", "8j", 0.2315, 0.3343, 0.6975]]}}, "values": {"formation_energy_eV_per_atom": -2.122, "energy_above_hull_meV_per_atom": 0, "band_gap_eV": 0.71, "gap_is_direct": true, "least_direct_gap_eV": 0.71, "density_g_per_cm3": 4.08, "volume_Å3_per_atom": 29.57, "magnetic_order_without_the_4f_moments_of_Pr": "ferromagnetic", "kind_of_order_is_decided_in_this_method": false, "net_moment_without_the_4f_moments_of_Pr_μB_per_formula_unit": 1.0, "dimensions_of_bonding": 3, "is_polar": false, "nearest_neighbours_Å": {"Ce–S": 2.88, "Pr–S": 2.89, "Rb–S": 3.34}, "neighbours": {"Rb1": "6 S (4 at 3.34 and 2 at 3.35 Å) [RbS₆ octahedron, angles 78 to 102°]", "Rb2": "6 S (4 at 3.34 and 2 at 3.35 Å) [RbS₆ octahedron, angles 78 to 102°]", "Ce": "6 S at 2.88 Å [CeS₆ octahedron, angles 86 to 94°]", "Pr": "6 S at 2.89 Å [PrS₆ octahedron, angles 85 to 94°]", "S1": "1 Ce at 2.88 Å, 2 Pr at 2.89 Å and 3 Rb (2 at 3.34 and 1 at 3.35 Å)", "S2": "1 Ce at 2.88 Å, 2 Pr at 2.89 Å and 3 Rb (2 at 3.34 and 1 at 3.35 Å)"}, "lowest_mixture_of_other_formulas": [{"formula": "RbPrS2", "space_group": "R-3m", "share_of_atoms": 0.667, "formation_energy_eV_per_atom": -2.118, "structure_is_from": "the Materials Project"}, {"formula": "RbCeS2", "space_group": "R-3m", "share_of_atoms": 0.333, "formation_energy_eV_per_atom": -2.128, "structure_is_from": "the Materials Project"}], "energy_above_that_mixture_meV_per_atom": -1}, "notes_on_the_results": {"notes": ["Through its 6 S, Ce shares edges with 6 Pr. Through its 6 S, Pr shares edges with 3 Ce and 3 Pr. That count leaves out Rb.", "The magnetic order is undecided, since the lowest states are too close to rank with confidence. The spins lie 7.3 Å or more apart and hardly couple, so they would be paramagnetic at all but the lowest temperatures.", "The band gap is direct, at the zone-boundary point k = (0, 1, 0). Both edges of the gap belong to the majority spin. The valence bands are as high at Γ, to within 0.01 eV. Here k is in the reciprocal axes of the conventional cell."]}, "run_times": {"relaxation_and_ground_state": ["The learned potential PET-OMat, first guess at the structure, which DFT may not use (12 atoms): 12 s on 4 vCPUs (AMD EPYC).", "Our DFT code, r²SCAN+rVV10 single point, 4 runs (12 atoms): from 9 s (40 k-points, light settings) to 27 s (30 k-points, spin-polarised) on 4 vCPUs (Intel Xeon), summing to 85 s.", "Our DFT code, r²SCAN+rVV10 single point, 4 runs (24 atoms, spin-polarised, light settings): from 20 s to 31 s (both of those: 18 k-points) on 16 vCPUs (Intel Xeon), summing to 97 s.", "Our DFT code, r²SCAN+rVV10 relaxation (12 atoms, 4×4×4 k-mesh, spin-polarised, 4 steps): 28 s on 16 vCPUs (Intel Xeon).", "Our DFT code, r²SCAN+rVV10 single point, 4 runs (spin-polarised): from 21 s (24 atoms, 20 k-points, light settings) to 84 s (24 atoms, 54 k-points) on 16 vCPUs (Intel Xeon), summing to 3.2 min.", "Our DFT code, r²SCAN+rVV10 single point, 2 runs (12 atoms, spin-polarised, light settings): 48 s (40 k-points) and 54 s (36 k-points) on 4 vCPUs (Intel Xeon).", "Our DFT code, r²SCAN+rVV10 single point with band energies, 2 runs (12 atoms, 108 k-points, spin-polarised): 43 s (bands at 17 k-points) and 61 s (bands at 111 k-points) on 16 vCPUs (Intel Xeon).", "Together these used 2.1 vCPU-hours."]}}